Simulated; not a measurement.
{"formula": "V4O5F7", "space_group": "P1", "property": "Bader charges", "method": {"name": "r²SCAN+U (U = 1 eV on V), with Bader's analysis of the density", "program": "our DFT code", "known_error": "In our tests on over 100 crystals, our DFT code's and VASP's mean charges of an element differed by 0.01 e in the median, and by about 0.3 e at most, in perchlorates, where our DFT code's match a calculation with all the electrons."}, "notes": ["Sites are numbered by element in the order of the structure's list, and are given only where an element's atoms differ by 0.05 e or more.", "A Bader charge is not an oxidation state: in a salt it's usually smaller, and in an alloy it also counts how the atoms share the space.", "Our own script averages the atoms' charges, and gives any maximum of the density on a bond between two like atoms of a non-metal or metalloid to those atoms.", "The remaining notes are on the crystal's structure and ground state.", "In our tests on five chlorides and bromides, the gap in r²SCAN with a U was up to 1.5 eV too narrow. We have tested no fluoride, whose gap may be several eV too narrow.", "r²SCAN+U can choose the wrong magnetic order, or give one to a crystal that really has none.", "A U can give moments to a compound with one d electron that really has none, as it does the metal SrVO₃, and VO₂, whose ions really pair."], "caution": "The crystal's structure or ground state is in some doubt; see the notes after the results.", "structure": {"cell": {"a": 5.098, "b": 5.27, "c": 8.97, "alpha": 73.26, "beta": 73.6, "gamma": 61.19}, "sites": [["V", "1a", 0, 0, 0], ["V", "1a", 0.1978, 0.258, 0.2529], ["V", "1a", 0.4217, 0.5326, 0.4969], ["V", "1a", 0.73, 0.7805, 0.7587], ["O", "1a", 0.0652, 0.6838, 0.588], ["O", "1a", 0.0667, 0.1113, 0.1708], ["O", "1a", 0.355, 0.8477, 0.9167], ["O", "1a", 0.3872, 0.4395, 0.3476], ["O", "1a", 0.8478, 0.9233, 0.8522], ["F", "1a", 0.4418, 0.8914, 0.3847], ["F", "1a", 0.5045, 0.1549, 0.6282], ["F", "1a", 0.5549, 0.2053, 0.0936], ["F", "1a", 0.5602, 0.6092, 0.6661], ["F", "1a", 0.885, 0.3504, 0.4332], ["F", "1a", 0.9267, 0.3872, 0.8755], ["F", "1a", 0.9827, 0.6569, 0.1475]], "relaxed_in": "r²SCAN+U (U = 1 eV on V)", "starting_structure": "a calculated one from the Materials Project"}, "values": {"mean_charges_e": {"V": 2.34, "O": -0.88, "F": -0.71}, "charges_of_unlike_sites_e": {"V1": 2.3, "V2": 2.3, "V3": 2.43, "V4": 2.31}, "mean_basin_volumes_Å3": {"V": 6.8, "O": 14.7, "F": 13.7}}, "ground_state": {"method": "r²SCAN+U", "program": "our DFT code", "energy_above_hull_meV_per_atom": 14, "magnetic_order": "antiferromagnetic"}, "notes_on_the_results": {"notes": ["The remaining notes are on the crystal's structure and ground state.", "Another structure of this formula, one from the Materials Project in space group P1 too but with its atoms arranged differently, lies 8 meV per atom below the crystal."]}, "run_times": {"this_property": ["Our DFT code, r²SCAN+U single point with Bader charges (32 atoms, 120 k-points, spin-polarised): 4.3 min on 16 vCPUs (AMD EPYC)."]}}